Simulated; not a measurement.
{"formula": "MgZnO2", "space_group": "Pna2_1", "property": "surface energy and band edges", "of": {"face": "(1 0 0)", "termination": "MgZnO2, with MgZnO2 at 0.94 Å beneath it as cut"}, "method": {"name": "r²SCAN on a slab, with HSE06 for the band edges that are marked so", "program": "dft", "known_error": "In our tests on ten faces, ionisation energies were on average 0.4 eV off in HSE06 and 0.8 in r²SCAN, and up to 1.1 and 1.7 too low (MgO), and seven faces' affinities 0.3 and 0.4 eV off on average, and up to 0.9 and 1.2; the surface energy is untested."}, "notes": ["The band edges are the crystal's own, and leave out the face's states in the gap.", "The cut breaks 6.0 Mg–O (1.96 Å) and 6.0 Zn–O (1.98 Å) bonds per nm², for the two new faces together.", "The slab is bare and stoichiometric. A learned potential (PET-OMat) chose its cut and starting positions, from which r²SCAN relaxed it, with its middle held. A reconstruction may have been missed.", "The remaining notes are on the crystal's structure and ground state.", "The gap in r²SCAN is typically 20 to 30% too narrow, by our tests."], "structure": {"cell": {"a": 5.645, "b": 6.495, "c": 5.151}, "sites": [["Mg", "4a", 0.0864, 0.1249, 0], ["Zn", "4a", 0.0825, 0.6251, -0.0002], ["O", "4a", 0.0831, 0.1232, 0.6162], ["O", "4a", 0.0825, 0.6267, 0.6139]], "relaxed_in": "r²SCAN", "starting_structure": "a calculated one from the Alexandria database", "slab": {"atoms": 48, "thickness_A": 16.9, "surface_cell": {"a": 5.15, "b": 6.5, "gamma": 90.0}}}, "values": {"surface_energy_J_per_m2": 1.3, "ionisation_energy_eV": 6.09, "electron_affinity_eV": 3.37, "ionisation_energy_hse06_eV": 6.88, "electron_affinity_hse06_eV": 2.99, "gap_at_face_eV": 2.28, "filled_surface_states_above_valence_top_eV": 0.43, "tensile_surface_stress_averaged_over_directions_N_per_m": -1.3, "outer_atoms_move_out_from_slab_middle_A": {"Zn": -0.36, "O": -0.06, "Mg": -0.17}}, "ground_state": {"method": "r²SCAN", "program": "dft", "energy_above_hull_meV_per_atom": 52, "magnetic_order": "none"}, "run_times": {"this_property": ["The learned potential PET-OMat, first guess at the structure, which DFT may not use (16 atoms): 10 s on 4 vCPUs (AMD EPYC).", "The learned potential PET-OMat, screening and relaxations of candidate slabs, 4 runs (at most 128 atoms): from 38 s (1 face) to 6.0 min (13 faces) on 16 vCPUs (AMD EPYC), summing to 9.3 min.", "r²SCAN relaxation in a fixed cell, 8 runs (cell with vacuum, 4 steps): from 50 s (32 atoms, 12 k-points) to 7.1 min (80 atoms, 8 k-points) on 16 vCPUs, summing to 18 min.", "r²SCAN single point, 9 runs: from 13 s (16 atoms, 72 k-points) to 91 s (32 atoms, 16 k-points, cell with vacuum) on 4 vCPUs (Intel Xeon), summing to 6.8 min.", "r²SCAN single point, 7 runs (cell with vacuum): from 28 s (48 atoms, 6 k-points) to 2.4 min (80 atoms, 12 k-points) on 16 vCPUs, summing to 8.2 min.", "r²SCAN single point with band energies, 4 runs (cell with vacuum): from 2.9 min (48 atoms, 16 k-points, bands at 28 k-points) to 12 min (80 atoms, 12 k-points, bands at 29 k-points) on 16 vCPUs, summing to 21 min.", "r²SCAN single point with band energies, 2 runs (16 atoms, bands at 1 k-point): 12 s (32 k-points) and 16 s (54 k-points) on 4 vCPUs (Intel Xeon).", "HSE06 single point, 5 runs: from 32 s (16 atoms, 54 k-points) to 12 min (48 atoms, 6 k-points, cell with vacuum) on 16 vCPUs, summing to 22 min.", "Together these used 22 vCPU-hours.", "These runs were for 4 cuts of its faces together."]}}